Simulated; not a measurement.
{"formula": "Ba2CrZrO6", "space_group": "I4/mmm", "property": "magnetocrystalline anisotropy and orbital moments", "method": {"name": "r²SCAN with spin–orbit coupling, in the projected form, by second variation", "program": "dft", "known_error": "Our tests hardly cover such a crystal, and so don't give its error. r²SCAN has no unique form for spins that can tilt. On 60 random magnets with small cells, in the DFT code but with older PAW data and coarser k-meshes, the spin–orbit part in its multicollinear form, which we trust less, differed from the projected form's by a median of 21%, and had the other sign for 6. In the projected form, second variation came within 10% of self-consistent runs for 56 of the 58 of those that had both."}, "notes": ["These values belong to the calculated collinear order, which may well not be the real one, and another order would have others.", "Spin–orbit coupling is added to the collinear state by second variation. In r²SCAN the spin moments within atomic spheres are Cr ±1.65 μB. This calculation leaves out the U, so its moments and gap differ from the ground state's. Without spin–orbit coupling, and on a rough k-mesh, the gap is about 0.1 eV.", "The remaining notes are on the crystal's structure and ground state.", "r²SCAN+U can choose the wrong magnetic order, or give one to a crystal that really has none.", "With a U, an order of the d orbitals can distort a crystal far more than it really does."], "caution": "Some of these results are doubtful; see the notes after them.", "structure": {"cell": {"a": 5.701, "c": 8.201}, "sites": [["Ba", "4d", 0, 0.5, 0.25], ["Cr", "2a", 0, 0, 0], ["Zr", "2b", 0, 0, 0.5], ["O", "4e", 0, 0, 0.2454], ["O", "8h", 0.2379, 0.2379, 0]], "relaxed_in": "r²SCAN+U (U = 1 eV on Cr)", "starting_structure": "a calculated one from the Alexandria database"}, "values": {"anisotropy_constant_MJ_per_m3": -0.25, "anisotropy_energy_meV_per_magnetic_atom": -0.2, "easy_plane_at_right_angles_to": "c", "direction_is_clear_of_the_known_error": null, "orbital_moments_μB": {"spins along c": {"Cr": -0.004}, "spins along a": {"Cr": -0.037}}}, "ground_state": {"method": "r²SCAN+U", "program": "dft", "energy_above_hull_meV_per_atom": 46, "magnetic_order": "antiferromagnetic"}, "notes_on_the_results": {"notes": ["In the calculated order, spins are parallel out to 5.70 Å, and opposed in all of the Cr–Cr pairs at 5.75 Å and in none at 8.06 Å. The real crystal's pattern can be another.", "These values may be far off, even in sign, since it is an insulator whose Cr has 2 of one spin's d orbitals, and none of the other's, over 80% full.", "The spins come out lying in the plane at right angles to c. Along c they cost 0.205 meV per magnetic atom more, so K = −0.246 MJ/m³, to within about 0.001 from the k-points and their smearing. In our tests on insulators semilocal functionals have missed by as much as this K, so which direction is easiest is in some doubt.", "In meV per magnetic atom, the energy along a less that along c is made of −0.203 from spin–orbit coupling in second variation and −0.002 from the dipolar fields between the atoms (without a sample's shape). Half the change in each element's spin–orbit energy is Ba +0.077, Cr −0.260, Zr −0.011, O −0.012. That splits what two elements cause together equally between them, and would add up to the first part if second order were exact.", "Orbital moments are means over a site's atoms, projected on orthogonalised (Löwdin) atomic orbitals, in second variation, and positive where parallel to the atom's spin.", "The dipolar part is summed over the spin density of the run without spin–orbit coupling. It leaves out each atom's field on itself, taking an atom to be all the points that lie nearest to it. With touching spheres as the atoms, it would be +0.001 meV per magnetic atom, in place of −0.002.", "In its projected form, r²SCAN sees the spin density only along the direction that is being tested, so a tilt of the spins away from that direction has no exchange field.", "The finest k-mesh has 512 points, with a smearing of 0.05 eV. The directions are compared by their free energies at that smearing. The PAW data and the cutoff, of 594 eV, are the defaults of the DFT code.", "The anisotropy is for 0 K, and includes the dipolar energy. We haven't tested the orbital moments against measurements. The anisotropy belongs to the distorted crystal, and can be quite different in space group Fm-3m, with which the relaxation began.", "The remaining notes are on the crystal's structure and ground state.", "The crystal's structure is within 0.1 Å of space group Fm-3m.", "The crystal's relaxation began in space group Fm-3m with 10 atoms in the primitive cell, and didn't keep that symmetry.", "The pattern of the opposed spins is in doubt, since the order that was lowest in rougher runs seems to lack a change of structure by which the ground state gained.", "Against the structure on which the magnetic orders were first compared, the lowest one's relaxation strains the crystal by up to 1.2% and shifts atoms by up to 0.04 Å.", "In our tests on oxides of tetravalent or pentavalent Cr, so narrow a gap in r²SCAN with a U was typically a quarter of HSE06's. So it may be several times too narrow, though the only one that we could set against measurement was too wide."]}, "run_times": {"this_property": ["r²SCAN single point (20 atoms, 64 k-points, spin-polarised): 51 s on 4 vCPUs (Intel Xeon).", "NumPy and SciPy, dipolar sum over the spin density: 28 s on 4 vCPUs (Intel Xeon).", "r²SCAN single point with force-theorem magnetic anisotropy, continued from the converged state, 2 runs (20 atoms, 64 k-points, spin-polarised): 2.3 min and 6.3 min (512-point k-mesh for the non-self-consistent bands) on 4 vCPUs (Intel Xeon).", "Together these used 40 vCPU-minutes."]}}